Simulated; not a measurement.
{"formula": "BiCu2F8", "space_group": "I422", "property": "lattice thermal conductivity", "of": {"temperature_K": 300}, "method": {"name": "harmonic phonons by finite displacements in r²SCAN", "program": "Our DFT code for the forces and phonopy 4.13 for the interpolation, with our own scripts for the force constants and sums", "known_error": "In our tests of r²SCAN, 11 of 136 crystals with a measured structure had an imaginary mode, and in 7 crystals whose lowest mode was at 20i to 73i cm⁻¹, VASP's lay within 9 cm⁻¹ of it."}, "notes": ["The electrons are smeared by 0.15 eV, which weakens any anomaly that comes from the Fermi surface.", "The k-points can move a metal's low modes far: in our tests a denser mesh raised one by half in one metal, and made a large imaginary one real in another.", "The spectrum is that of this magnetic state, and weak moments that the real metal lacks could hide an instability.", "Wavevectors q are in the reciprocal axes of the conventional cell.", "The vibrations are calculated without spin–orbit coupling, which can shift them with such heavy atoms.", "The remaining notes are on the crystal's structure and ground state.", "Without a U, r²SCAN can turn an insulating oxide or halide with moments into a metal.", "r²SCAN can give a metal moments that are too large, or that the real one lacks, and can choose the wrong order."], "caution": "Some of these results are doubtful; see the notes after them.", "structure": {"cell": {"a": 5.418, "c": 10.357}, "sites": [["Bi", "2a", 0, 0, 0], ["Cu", "4d", 0, 0.5, 0.25], ["F", "16k", 0.158, 0.3163, 0.8724]], "relaxed_in": "r²SCAN", "starting_structure": "a calculated one from the Alexandria database"}, "values": {"conductivity_W_per_m_K": null}, "ground_state": {"method": "r²SCAN", "program": "our DFT code", "energy_above_hull_meV_per_atom": 77, "magnetic_order": "ferromagnetic"}, "notes_on_the_results": {"notes": ["No conductivity was calculated, since the Boltzmann equation needs every phonon to be real.", "The imaginary modes weren't calculated again with more k-points, although too few can make one where the bands are steep.", "There are imaginary modes at 3 of the 4 wavevectors that were calculated. The lowest calculated mode is 152i cm⁻¹ at q = (1/2, 1/2, 0). It has 61% of its kinetic energy on F and 39% on Bi, and moves the atoms mostly perpendicular to c. F moves furthest. So in r²SCAN the crystal would distort at 0 K, but that functional can invent such a mode in a magnetic metal. In our test it gave a stable ferromagnet (hcp Co) a mode of about 250i cm⁻¹ in two codes, where PBEsol has a real one at 266 cm⁻¹.", "The remaining notes are on the crystal's structure and ground state.", "The ground state's Fermi level lies about 0.4 eV below a gap of about 0.7 eV, with 1 hole between them for every 11 atoms."]}, "run_times": {"this_property": ["Our DFT code, r²SCAN single point (11 atoms, 8×8×8 k-mesh, spin-polarised): 52 s on 4 vCPUs (AMD EPYC).", "Our DFT code, r²SCAN single point, 41 runs (spin-polarised): from 31 s (11 atoms, 8×8×8 k-mesh) to 1.8 min (22 atoms, 256 k-points) on 16 vCPUs (AMD EPYC), summing to 52 min.", "phonopy, phonon spectrum and thermal properties from given force constants (11 atoms): 2 s on 4 vCPUs (AMD EPYC).", "phonopy, phonon density of states from given force constants (11 atoms): 2 s on 4 vCPUs (AMD EPYC).", "Together these used 14 vCPU-hours."]}}